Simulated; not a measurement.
{"title": "The resistivity that dilute Mo adds to NiSi", "method": "Plane-wave PAW DFT in our DFT code, at 570 eV with a Fermi–Dirac smearing of 0.1 eV. In a small cell of 64 sites, r²SCAN relaxed each defect from one or more shaken starts with no symmetry, and the lowest end was searched for lower electronic and magnetic states in each functional but LAK, which is run without spin, and only where r²SCAN finds no moment. A moment that gains under 0.01 eV is dropped. That form, and up to two within 0.2 eV of it, were then relaxed with their symmetry held in a large cell of 192 sites at the crystal's own lattice, which chose between them. The resistivity is that of a lone defect in the infinite metal, to all orders in the large cell's self-consistent potential (on 3×3×3 k-points), and is averaged over its equivalent sites and orientations. One at.% is one defect for each 100 of the crystal's atoms. PBEsol, RPBE and LAK take the same structure, scaled to their own volume of the crystal. It's the cold, dilute limit, with no phonons, clusters or Kondo effect, and with no spin–orbit coupling unless that is named.", "our tests": "In our r²SCAN tests on about ten symmetric defects in six good metals, a denser mesh or a smearing of 0.04 eV changed the resistivity by at most 2%, and a cell of half the size by at most 4% (or 5% for one very weak scatterer). On 28 impurities' places, about twice as many fresh starts of the same kinds found nothing lower by more than about 0.01 eV, but other kinds of start often did. The functionals' spread is no bound on the error. Where H, B, C, N, O, F, P, S, Cl or Ar stands for a host atom, it was also searched from farther off that site. That found a lower form or pair at about one site in five, as their records say. Other guests had that search only in a few roomy hosts. About 600 of the searched sites also had a wider search in VASP, which led to a still lower form or pair at about 4% of them, so some of the rest probably have one too.", "lab check": "This method passed its lab check on elemental metals. The main method differed from the measured residual resistivities of 67 solutes and vacancies, in 12 elemental metals, by 30% on average, where our limit for passing is 35%. The 6 vacancies were off by a factor of 1.6 on average (5 too high), and the 12 solutes in cobalt by a factor of 1.6 on average (11 too low). The worst was a magnetic solute, too low by a factor of 4.9 in r²SCAN, but within a quarter in three other functionals. The main method differed from 6 less certain values, among them Ru's only two, by a factor of 2.3 on average. We found no measurement for Rh, Ir or a compound.", "host": {"formula": "NiSi", "structure": "MnP type", "space group": "Pnma (62)", "a, b and c in r²SCAN, Å": [5.112, 3.343, 5.573]}, "defects": [{"defect": "Mo on the Ni site", "the added resistivity in the dilute limit, in µΩ·cm per at.%, as a mean over directions": {"r²SCAN": 23.7, "PBEsol": 24.6, "RPBE": 24.7, "LAK": 23.1}, "the methods' range, as % of their mean": 7, "that resistivity along each axis, in r²SCAN": {"a": 17.8, "b": 26.5, "c": 26.8}, "that resistivity from the small cell, in r²SCAN": {"relaxed": 24.3, "with the host's atoms left on their sites": 21.7}, "the relaxed defect, in r²SCAN": {"nearest atoms' distances from it, Å (and those of their sites in the perfect crystal)": ["1 Si at 2.35 (2.21)", "2 Si at 2.44 (2.32)", "2 Si at 2.45 (2.41)", "1 Si at 2.49 (2.48)", "2 Ni at 2.70 (2.58)", "1 Ni at 2.71 (2.63)", "1 Ni at 2.78 (2.74)"], "largest move of a host atom, Å": 0.14, "distance from the site's middle, Å": 0.16, "swelling of the crystal at a fixed number of sites, Å³, from the stress": 8.0, "Bader charge, e": 0.14, "host atoms' median Bader charges, e": {"Ni": -0.53, "Si": 0.52}}, "search": {"starts": 1}}, {"defect": "Mo on the Si site", "the added resistivity in the dilute limit, in µΩ·cm per at.%, as a mean over directions": {"r²SCAN": 49.2, "PBEsol": 49.0, "RPBE": 49.1, "LAK": 49.6}, "the methods' range, as % of their mean": 1, "that resistivity along each axis, in r²SCAN": {"a": 42.9, "b": 53.1, "c": 51.8}, "that resistivity from the small cell, in r²SCAN": {"relaxed": 47.7, "with the host's atoms left on their sites": 42.4}, "the relaxed defect, in r²SCAN": {"nearest atoms' distances from it, Å (and those of their sites in the perfect crystal)": ["2 Ni at 2.39 (2.08)", "2 Ni at 2.56 (2.42)", "1 Ni at 2.57 (2.60)", "1 Ni at 2.59 (2.65)", "2 Si at 2.67 (2.70)", "1 Si at 2.84 (2.86)", "1 Si at 2.96 (3.09)"], "largest move of a host atom, Å": 0.31, "distance from the site's middle, Å": 0.37, "swelling of the crystal at a fixed number of sites, Å³, from the stress": 4.0, "Bader charge, e": 0.74, "host atoms' median Bader charges, e": {"Ni": -0.52, "Si": 0.52}}, "search": {"starts": 1}, "doubts": ["Some of these results are doubtful; see the notes after them."], "notes_on_the_results": {"doubts": ["In r²SCAN it lies 0.2 eV above two separate defects, Mo on the Ni site and Ni on the Si site, so it's probably only metastable against parting into those."]}}], "where it sits": {"about": "Each place's energy over the lowest one's, in eV, with any host atom that it replaces returned to the crystal. Vibrations are left out, and this doesn't say how much dissolves. The energies depend on the host's chemical potentials, and are given at the two outer bounds, where one of its own point defects costs nothing. A compound that forms a second phase first can stop an eV or more short of either. A functional is left out if those defects lack it, or if in it they would form by themselves. A place that is lowest at both bounds is lowest at any composition, and otherwise these don't settle it.", "at the bound that is rich in Ni": {"on the Ni site": {"r²SCAN": 0.0, "PBEsol": 0.0, "RPBE": 0.0}, "on the Si site": {"r²SCAN": 0.15, "PBEsol": 0.1, "RPBE": 0.26}}, "at the bound that is rich in Si": {"on the Ni site": {"r²SCAN": 0.0, "PBEsol": 0.0, "RPBE": 0.0}, "on the Si site": {"r²SCAN": 4.36, "PBEsol": 4.23, "RPBE": 4.01}}, "halfway between those": {"on the Ni site": {"r²SCAN": 0.0, "PBEsol": 0.0, "RPBE": 0.0}, "on the Si site": {"r²SCAN": 2.26, "PBEsol": 2.17, "RPBE": 2.14}}}, "series": ["The resistivity of Mo in place of an atom in conductors for wiring", "The resistivity of foreign atoms on the Ni site of NiSi", "The resistivity of foreign atoms on the Si site of NiSi"], "structures, in r²SCAN": {"crystal": {"primitive vectors, Å": [[0.0, -3.3428, 0.0], [-5.1118, 0.0, 0.0], [0.0, 0.0, -5.5733]], "atoms, Å": ["Ni -5.0729 -2.5071 -1.7332", "Ni -2.5949 -0.8357 -4.5198", "Ni -0.039 -0.8357 -3.8401", "Ni -2.517 -2.5071 -1.0535", "Si -4.1978 -2.5071 -5.1098", "Si -3.47 -0.8357 -2.3232", "Si -0.914 -0.8357 -0.4635", "Si -1.6419 -2.5071 -3.2501"], "supercell, in primitive vectors": [[-3, 2, 0], [-3, -2, 0], [3, 0, 2]]}, "Mo on the Ni site": {"place in the crystal, Å": [-5.073, -2.507, -1.733], "nearest atoms, from there": ["Mo 0.057 0 -0.147", "Si -0.986 1.635 1.347", "Si -0.986 -1.635 1.347", "Si 0.884 0 2.197", "Si -1.763 0 -1.635", "Si 1.698 -1.748 -0.627", "Si 1.698 1.748 -0.627", "Ni -2.615 0 0.634", "Ni 2.648 0 0.653", "Ni -0.074 1.769 -2.184", "Ni -0.074 -1.769 -2.184", "Ni -0.007 -3.227 0.017", "Ni -0.007 3.227 0.017", "Si 0.865 0 -3.299", "Si 3.457 0 -1.549", "Ni -0.079 -1.675 3.517", "Ni -0.079 1.675 3.517", "Si -3.531 1.687 -0.614", "Si -3.531 -1.687 -0.614", "Si -1.7 3.328 -1.509", "Si -1.7 -3.328 -1.509", "Si 0.886 3.324 2.213", "Si 0.886 -3.324 2.213", "Ni 2.486 1.663 2.8", "Ni 2.486 -1.663 2.8", "Ni 2.503 -1.695 -2.802", "Ni 2.503 1.695 -2.802"]}, "Mo on the Si site": {"place in the crystal, Å": [-4.198, -2.507, -5.11], "nearest atoms, from there": ["Mo -0.132 0 0.343", "Ni 1.703 0 -1.451", "Ni -0.854 0 -2.145", "Ni 1.694 -1.78 0.539", "Ni 1.694 1.78 0.539", "Ni -1.083 1.94 1.359", "Ni -1.083 -1.94 1.359", "Si -1.788 -1.691 -0.893", "Si -1.788 1.691 -0.893", "Si 2.481 0 1.733", "Si -2.569 0 1.807", "Si 0.709 -1.687 2.694", "Si 0.709 1.687 2.694", "Si 0.725 1.66 -2.732", "Si 0.725 -1.66 -2.732", "Si 0.022 -3.342 -0.04", "Si 0.022 3.342 -0.04", "Ni -0.855 0 3.286", "Ni -3.411 0 -1.494", "Si 3.33 1.688 -0.963", "Si 3.33 -1.688 -0.963", "Ni -3.539 1.707 0.597", "Ni -3.539 -1.707 0.597", "Ni 1.706 3.372 -1.541", "Ni 1.706 -3.372 -1.541", "Ni -0.87 3.377 -2.211", "Ni -0.87 -3.377 -2.211"]}}, "run_times": ["r²SCAN relaxation of the perfect crystal in our DFT code (8 atoms): 19 s on 8 vCPUs (AMD EPYC).", "r²SCAN relaxations from several starts, without symmetry, in our DFT code, 2 runs (64 atoms): 567 to 730 s each on 16 vCPUs (Intel Xeon 6975P-C).", "r²SCAN search for lower electronic states in our DFT code, 2 runs (64 atoms): 762 to 1,164 s each on 16 vCPUs (Intel Xeon, Intel Xeon Platinum 8488C).", "PBEsol stresses of the perfect crystal, for its volume, in our DFT code (8 atoms): 35 s on 8 vCPUs (AMD EPYC).", "PBEsol search for lower electronic states in our DFT code, 2 runs (64 atoms): 313 to 343 s each on 16 vCPUs (Intel Xeon 6975P-C, Intel Xeon Platinum 8488C).", "RPBE stresses of the perfect crystal, for its volume, in our DFT code (8 atoms): 35 s on 8 vCPUs (AMD EPYC).", "RPBE search for lower electronic states in our DFT code, 2 runs (64 atoms): 351 to 373 s each on 16 vCPUs (Intel Xeon).", "r²SCAN relaxation in our DFT code, 2 runs (192 atoms): 327 to 668 s each on 16 vCPUs (AMD EPYC, Intel Xeon 6975P-C).", "r²SCAN residual resistivity in our DFT code, 6 runs (64 to 192 atoms): 111 to 712 s each on 16 vCPUs (AMD EPYC, Intel Xeon, Intel Xeon 6975P-C, Intel Xeon Platinum 8488C, Intel Xeon Platinum 8559C).", "PBEsol residual resistivity in our DFT code, 2 runs (192 atoms): 477 to 555 s each on 16 vCPUs (Intel Xeon, Intel Xeon 6975P-C).", "RPBE residual resistivity in our DFT code, 2 runs (192 atoms): 369 to 752 s each on 16 vCPUs (AMD EPYC, Intel Xeon).", "LAK stresses of the perfect crystal, for its volume, in our DFT code (8 atoms): 39 s on 8 vCPUs (AMD EPYC).", "LAK residual resistivity in our DFT code, 2 runs (192 atoms): 483 to 850 s each on 16 vCPUs (Intel Xeon).", "r²SCAN single point on the perfect supercell in our DFT code, 2 runs (64 to 192 atoms): 13 to 29 s each on 16 vCPUs (AMD EPYC).", "PBEsol single point on the perfect supercell in our DFT code (192 atoms): 24 s on 16 vCPUs (AMD EPYC).", "RPBE single point on the perfect supercell in our DFT code (192 atoms): 25 s on 16 vCPUs (AMD EPYC).", "r²SCAN stresses of the perfect crystal, for its volume, in our DFT code (8 atoms): 59 s on 8 vCPUs (AMD EPYC)."]}